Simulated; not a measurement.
{"formula": "CdScF5", "space_group": "C2/c", "property": "orbital make-up of the electronic states", "method": {"name": "r²SCAN, with Löwdin's projections of the states", "program": "our DFT code", "known_error": "In our tests on 61 crystals, our DFT code and VASP agreed within 0.05 eV on a centre and 1 point on a share nine times in ten, but another choice of orbitals often changes a share by 10 to 60% of itself, and typically moves a centre by 0.1 eV, or by 0.3 for an early metal's d and 0.7 for a metal's p."}, "notes": ["Our DFT code projects the states on free atoms' orbitals, made orthogonal by Löwdin's method, and our own script averages over energy, so counts and shares are approximate.", "A shell's centre is the mean energy of the middle 80% of its filled states, over all its element's atoms, and its marks are the means around their 10% and 90% points. Its count includes its share of the bonds, so a formally empty shell has one too.", "What a shell has below the lowest energy that is counted, as in the 2s bands of N, O and F, is left out, so its count can be short.", "In our tests against measurement (in arXiv:1505.05245 and arXiv:2007.11150), r²SCAN put the d states of Zn and Cd 1.6 to 3.2 eV too high.", "Energies are from the valence-band top, and states are counted down to −12 eV, or −17 for Cd 4d. A shell may have gaps between its marks, so its centre is a mean and needn't be a level. Weight in a distant band can pull a mark far out, and the centre too.", "The shares of the highest filled and the lowest empty state are means over any states that are degenerate with them. Those within 0.3 eV can differ, since a flatter band nearby can outweigh that state.", "The d shell of Sc is wide enough to take in part of the neighbours' states, so its weight in the filled states can be too high.", "The remaining notes are on the crystal's structure and ground state.", "The gap of a halide in r²SCAN is typically 25 to 35% too narrow, by our tests."], "caution": "Some of these results are doubtful; see the notes after them.", "values": {"filled_shells": {"Cd 4d": {"electrons_per_atom": 9.9, "centre_eV": -4.45, "lower_mark_eV": -5.1, "upper_mark_eV": -2.0}, "Sc 3d": {"electrons_per_atom": 1.0, "centre_eV": -2.35, "lower_mark_eV": -4.0, "upper_mark_eV": -0.9}, "F 2p": {"electrons_per_atom": 5.7, "centre_eV": -1.57, "lower_mark_eV": -3.5, "upper_mark_eV": -0.5}}, "shares_within_0.3_eV_of_the_valence_band_top_percent": {"F 2p": 81, "Cd 4d": 16, "Sc 3d": 1, "the rest": 2}, "shares_within_0.3_eV_of_the_conduction_band_bottom_percent": {"F 2p": 5, "Sc 3d": 5, "the rest": 89}, "shares_of_the_highest_filled_state_percent": {"F 2p": 78, "Cd 4d": 20, "the rest": 2}, "shares_of_the_lowest_empty_state_percent": {"Sc 3d": 4, "F 2p": 4, "the rest": 91}}, "structure": {"cell": {"a": 9.083, "b": 6.592, "c": 7.808, "beta": 115.33}, "sites": [["Cd", "4e", 0, 0.4611, 0.25], ["Sc", "4a", 0, 0, 0], ["F", "4e", 0, 0.0892, 0.25], ["F", "8f", 0.0206, 0.3009, 0.9701], ["F", "8f", 0.2393, 0.0365, 0.6269]], "relaxed_in": "r²SCAN", "starting_structure": "a calculated one from the Alexandria database"}, "ground_state": {"method": "r²SCAN", "program": "our DFT code", "energy_above_hull_meV_per_atom": 49, "magnetic_order": "none"}, "notes_on_the_results": {"notes": ["The rest of the states lies in shells that aren't named, such as most elements' outer s, or in no orbital, as between the atoms. At the conduction-band bottom it is so large that the named shells are a poor description. Most metals' empty p shells aren't projected on, so their neighbours' counts and shares take in part of that weight."]}, "run_times": {"this_property": ["Our DFT code, r²SCAN single point with density of states (14 atoms, 100 k-points, 968-point k-mesh for the density of states): 14 s on 16 vCPUs (AMD EPYC)."]}}